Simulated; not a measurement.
{"formula": "NaTlSr2I6", "space_group": "R3", "property": "relaxed structure and formation energy", "method": {"name": "r²SCAN+rVV10", "program": "our DFT code"}, "notes": ["A learned potential took the relaxation's first steps, and DFT finished it. No distortion of lower symmetry was looked for, except any that an order of spins or orbitals brings, so the crystal may be unstable against one.", "The values with spin–orbit coupling rest on a further run, with no atom moved. All the others leave it out. In our tests on six compounds, our DFT code and VASP differed by 0.01 eV per atom on average in the coupling's effect on the formation energy.", "The hull is built from a list of measured and predicted phases of these elements, in the same method. Most of those were relaxed by a learned potential and then loosely by DFT, which in a few left the potential's cell as it was.", "Without spin–orbit coupling, which lowers free atoms of Tl, Pb, Bi and Po, the cohesive energy is too high.", "A label such as Sr1 counts that element's sites, in the structure's order.", "The formation energy is relative to bcc Na, hcp Tl, fcc Sr (ferromagnetic in r²SCAN+rVV10, unlike the real metal; the moments lower that metal by about 8 meV per Sr atom) and solid I₂.", "Our list of phases has no other structure of this formula, so none was compared.", "Without spin–orbit coupling, the gap in r²SCAN+rVV10 of a halide of Tl or Pb is typically about 10% too narrow.", "With spin–orbit coupling a gap in r²SCAN+rVV10 is usually too narrow, so it needn't be nearer the real one than the gap without."], "structure": {"cell": {"a": 8.277, "c": 22.287}, "sites": [["Na", "3a", 0, 0, 0], ["Tl", "3a", 0, 0, 0.4921], ["Sr", "3a", 0, 0, 0.1919], ["Sr", "3a", 0, 0, 0.6848], ["I", "9b", 0.0099, 0.3474, 0.2639], ["I", "9b", 0.0479, 0.6935, 0.7613]], "relaxed_in": "r²SCAN+rVV10", "before_relaxation": {"source": "a calculated one from the Alexandria database", "space_group": "R3", "cell": {"a": 8.439, "c": 22.644}, "sites": [["Na", "3a", 0, 0, 0], ["Tl", "3a", 0, 0, 0.4929], ["Sr", "3a", 0, 0, 0.1938], ["Sr", "3a", 0, 0, 0.6883], ["I", "9b", 0.0187, 0.3486, 0.2665], ["I", "9b", 0.0529, 0.6965, 0.7633]]}}, "values": {"formation_energy_eV_per_atom": -1.567, "energy_above_hull_meV_per_atom": 48, "cohesive_energy_eV_per_atom": 3.18, "band_gap_eV": 4.02, "gap_is_direct": false, "least_direct_gap_eV": 4.06, "density_g_per_cm3": 4.39, "volume_Å3_per_atom": 44.07, "magnetic_order": "none", "formation_energy_with_spin_orbit_eV_per_atom": -1.536, "band_gap_with_spin_orbit_eV": 3.65, "least_direct_gap_with_spin_orbit_eV": 3.66, "dimensions_of_bonding": 3, "is_polar": true, "nearest_neighbours_Å": {"Na–I": 3.18, "Sr–I": 3.24, "Tl–I": 3.39}, "neighbours": {"Na": "6 I (3 at 3.18 and 3 at 3.26 Å) [NaI₆ octahedron, angles 83 to 98°]", "Tl": "6 I (3 at 3.39 and 3 at 3.55 Å) [TlI₆ octahedron, angles 81 to 103°]", "Sr1": "6 I (3 at 3.26 and 3 at 3.30 Å) [SrI₆ octahedron, angles 81 to 98°]", "Sr2": "6 I (3 at 3.24 and 3 at 3.30 Å) [SrI₆ octahedron, angles 84 to 95°]", "I1": "1 Na at 3.18 Å, 2 Sr at 3.26 and 3.30 Å and 1 Tl at 3.55 Å", "I2": "2 Sr at 3.24 and 3.30 Å, 1 Na at 3.26 Å and 1 Tl at 3.39 Å"}, "lowest_mixture_of_other_formulas": [{"formula": "TlSr2I5", "space_group": "P2_1/c", "share_of_atoms": 0.8, "formation_energy_eV_per_atom": -1.652, "structure_is_from": "the Materials Project"}, {"formula": "NaI", "space_group": "Fm-3m", "share_of_atoms": 0.2, "formation_energy_eV_per_atom": -1.472, "structure_is_from": "the Materials Project"}], "energy_above_that_mixture_meV_per_atom": 48}, "notes_on_the_results": {"notes": ["Through its 6 I, Na shares a face with 1 Sr, edges with 3 Sr, and corners with 6 Tl and 3 Sr. Through its 6 I, Tl shares a face with 1 Sr, edges with 3 Sr, and corners with 6 Na and 3 Sr. Through its 6 I, Sr1 shares a face with 1 Na, edges with 3 Tl, and corners with 3 Na and 6 Sr (Sr–I–Sr 131 to 140°). Through its 6 I, Sr2 shares a face with 1 Tl, edges with 3 Na, and corners with 3 Tl and 6 Sr (Sr–I–Sr 131 to 140°).", "No moments survive from a start with parallel spins.", "The band gap is indirect, from a point near k = (0.05, 0.15, 0.61) to the zone-boundary point k = (0, 0, 1.5). At their nearest, the two edges' k-points lie 0.29 Å⁻¹ apart. The least direct gap lies at the zone-boundary point k = (0, 0, 1.5). Here k is in the reciprocal axes of the conventional cell."], "on_the_method": {"known_error": "On compounds with a large volume per atom in our tests, it missed measured formation enthalpies by 0.06 eV per atom and volumes by 1.7% on average. Its competing phases and elements may have used any of our builds. Put on one zero, their energies agreed within 0.13 meV per atom in nine of ten, but about one magnetic run in fifty ended in another state."}}, "run_times": {"relaxation_and_ground_state": ["The learned potential PET-MAD, first guess at the structure, which DFT may not use (10 atoms): 10 s on 4 vCPUs (AMD EPYC).", "Our DFT code, r²SCAN+rVV10 single point, 2 runs (10 atoms): 11 s (16 k-points) and 25 s (25 k-points, spin-polarised) on 4 vCPUs (Intel Xeon).", "Our DFT code, r²SCAN+rVV10 relaxation, 2 runs (10 atoms): 12 s (98 k-points, 2 steps) and 27 s (25 k-points, 6 steps) on 16 vCPUs (Intel Xeon).", "Our DFT code, r²SCAN+rVV10 single point with band energies, 3 runs (10 atoms, 25 k-points): from 13 s (bands at 30 k-points) to 18 s (bands at 41 k-points) on 16 vCPUs (Intel Xeon), summing to 46 s.", "Our DFT code, r²SCAN+rVV10+SOC single point with band energies, 2 runs (10 atoms, 16 k-points): 21 s (bands at 10 k-points) and 27 s (with a search for the band edges over many further k-points) on 16 vCPUs (Intel Xeon).", "Together these used 39 vCPU-minutes."]}}